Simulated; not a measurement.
{"formula": "Sr6CuRu2O12", "space_group": "C2/m", "property": "lattice thermal conductivity", "of": {"temperature_K": 300}, "method": {"name": "the phonons' Boltzmann equation with three-phonon, four-phonon and isotope scattering but none by spins, and wave-like tunnelling between branches, on forces from r²SCAN", "program": "The DFT code, phono3py 4.13 and FourPhonon 1.3, with our own scripts for the force constants", "known_error": "In our test of r²SCAN near 300 K on 44 crystals that are bonded in three dimensions, it lay typically 13% above single crystals' measured values and 50% above polycrystals', and one in ten was off by a factor of 2. None of those was a metal or a magnet, or held hydrogen."}, "notes": ["The crystal is taken as perfectly ordered, and any mixing of its elements on one kind of site, as in a solid solution, would usually lower the conductivity, and greatly if their masses differ widely.", "The conductivity is a mean over directions, for the perfect lattice as it is at 0 K, whether or not that survives to this temperature.", "The force constants were fitted to the forces in 36 randomly displaced supercells, with Born charges found by perturbation theory with PBEsol+U, on the crystal as relaxed in that, with a U of 7 eV on Cu and 3.5 eV on Ru.", "The forces are those of the antiferromagnetic state that was calculated, at 0 K. Heat that the spins carry is left out, and so is their scattering of phonons. That scattering would lower the lattice's part, above all where the spins are disordered. In our test at 300 K, MnF₂, MnO and MnTe, and NiO and Fe₂O₃ with a U, came out at 0.7 to 1.4 times their measured conductivities, but Cr₂O₃ at 3.4 times.", "The strongest bonds set the cubic forces' share, which says little of a loosely held atom.", "The carriers' medians are weighted by the heat that each mode carries, and that of the free path needn't be the product of the other two. These medians follow whichever modes still carry the heat, so more scattering can raise them.", "Branches are counted from the lowest at each wavevector.", "The phonons' mesh has 294 wavevectors, and a listed mode's share of the heat is that of all its equivalent wavevectors together. The modes nearest Γ also stand for the longer waves that the mesh misses, so their shares, and those of the lowest frequencies, depend on the mesh. The four-phonon rates are sampled at random, so the lifetime and share of a mode that is scattered mostly that way can be far off.", "Tunnelling between branches is in the conductivity, and is left out of the shares of the heat and of the medians.", "This cell is nearly made up of copies of a smaller one, whose branches it folds together, so tunnelling's share isn't settled. In our test, on structures that a learned potential relaxed and with its forces, practically pure MgO, Si and AlN in cells of 16 to 64 atoms got 11 to 25% less conductivity than in their own cells, and up to 22% of it counted as tunnelling, against under 1%.", "An element's sites are numbered in the order in which the structure lists them.", "The heat capacity and the diffusivity too are the vibrations' alone.", "Wavevectors q are in the reciprocal axes of the conventional cell.", "The remaining notes are on the crystal's structure and ground state.", "r²SCAN can choose the wrong magnetic order, or give one to a crystal that really has none."], "caution": "The crystal's structure or ground state is in some doubt; see the notes after the results.", "values": {"conductivity_W_per_m_K": 2.4, "conductivity_by_axis_W_per_m_K": {"a": 2.0, "b": 2.7, "c": 2.6}, "isotopically_pure_conductivity_W_per_m_K": 2.4, "conductivity_in_100_nm_grains_W_per_m_K": 2.0, "conductivity_by_axis_within_one_100_nm_grain_W_per_m_K": {"a": 1.8, "b": 2.3, "c": 2.0}, "frequency_below_which_heat_is_carried_in_100_nm_grains_cm-1": {"50%": 68, "90%": 328}, "percent_of_heat_by_the_lowest_three_branches_in_100_nm_grains": 57, "lattice_thermal_diffusivity_mm2_per_s": 0.98, "isochoric_heat_capacity_MJ_per_m3_K": 2.5, "heat_carriers": {"median_free_path_nm": 15, "median_speed_km_per_s": 2.9, "median_lifetime_ps": 4.7, "percent_of_heat_capacity_that_carries_half_the_heat": 0.76}, "frequency_below_which_heat_is_carried_cm-1": {"50%": 55, "90%": 239}, "percent_of_heat_by_frequency_cm-1": {"0 to 100": 72, "100 to 200": 16, "200 to 300": 4, "300 to 400": 3, "400 to 500": 1, "500 to 600": 4, "over 600": 2}, "percent_of_heat_by_branch": {"1": 24, "2": 28, "3": 12, "4": 2, "5": 2, "6": 2, "7 to 63": 30}, "modes_that_carry_the_most_heat": [{"branch": 2, "at": "q = (0, 0, 1/7)", "equivalent_wavevectors": 2, "frequency_cm-1": 25, "speed_km_per_s": 3.2, "lifetime_ps": 42, "percent_of_heat": 3.8}, {"branch": 2, "at": "q = (0, 1/7, 0)", "equivalent_wavevectors": 2, "frequency_cm-1": 28, "speed_km_per_s": 3.2, "lifetime_ps": 30, "percent_of_heat": 3.5}, {"branch": 3, "at": "q = (0, 0, 1/7)", "equivalent_wavevectors": 2, "frequency_cm-1": 50, "speed_km_per_s": 6.4, "lifetime_ps": 9.4, "percent_of_heat": 3.3}, {"branch": 3, "at": "q = (0, 1/7, 0)", "equivalent_wavevectors": 2, "frequency_cm-1": 49, "speed_km_per_s": 5.4, "lifetime_ps": 8.7, "percent_of_heat": 2.8}, {"branch": 1, "at": "q = (0, 0, 1/7)", "equivalent_wavevectors": 2, "frequency_cm-1": 24, "speed_km_per_s": 3.1, "lifetime_ps": 34, "percent_of_heat": 2.8}, {"branch": 2, "at": "q = (1/3, 1/7, 0)", "equivalent_wavevectors": 4, "frequency_cm-1": 37, "speed_km_per_s": 3.3, "lifetime_ps": 12, "percent_of_heat": 2.2}, {"branch": 3, "at": "q = (1/3, 0, −1/7)", "equivalent_wavevectors": 2, "frequency_cm-1": 49, "speed_km_per_s": 5.8, "lifetime_ps": 6.7, "percent_of_heat": 2.0}, {"branch": 1, "at": "q = (1/3, 0, −1/7)", "equivalent_wavevectors": 2, "frequency_cm-1": 22, "speed_km_per_s": 2.9, "lifetime_ps": 25, "percent_of_heat": 1.8}], "heat_capacity_weighted_anharmonic_linewidth_percent_of_frequency": 3.9, "cubic_forces_at_classical_thermal_displacements_percent_of_harmonic": 16, "four_phonon_percent_of_heat_carrying_phonons_scattering": 19, "tunnelling_percent_of_conductivity": null}, "structure": {"cell": {"a": 16.701, "b": 5.567, "c": 6.819, "beta": 114.04}, "sites": [["Sr", "4i", 0.113, 0, 0.709], ["Sr", "4i", 0.2083, 0, 0.2877], ["Sr", "4i", 0.4522, 0, 0.7166], ["Cu", "2a", 0, 0, 0], ["Ru", "4i", 0.3334, 0, 0.0013], ["O", "4e", 0.25, 0.25, 0], ["O", "4i", 0.0536, 0, 0.3208], ["O", "4i", 0.2791, 0, 0.6807], ["O", "4i", 0.3854, 0, 0.3205], ["O", "8j", 0.0873, 0.2601, -0.0005]], "relaxed_in": "r²SCAN", "starting_structure": "a guess, made by putting other elements into another crystal's structure, and relaxing or resizing it with learned potentials"}, "ground_state": {"method": "r²SCAN", "program": "dft", "energy_above_hull_meV_per_atom": 0, "magnetic_order": "antiferromagnetic"}, "notes_on_the_results": {"notes": ["The conductivity would be 29% higher without four-phonon scattering, and unchanged in the relaxation-time approximation.", "Our own correction for the longest sound waves, which phono3py's mesh samples poorly, gives 13% of the conductivity.", "The grains' walls are taken to scatter every phonon. The conductivity in grains includes 0.54 W/(m K) of tunnelling, which was calculated again with the walls' scattering added to the modes' widths. The values by axis within one grain include tunnelling.", "Tunnelling isn't calculated again for the mean values without four-phonon scattering and with one isotope of each element, but is held at 0.54 W/(m K).", "By the fitted force constants, the lowest optical mode at Γ is 71 cm⁻¹, with 52% of its kinetic energy on Sr (30% on Sr2 and 21% on Sr1) and 40% on O (13% on O4 and 11% on O3); and the lowest mode of the waves that double the cell, at the zone-boundary point q = (1, 0, 0), is 35 cm⁻¹, moving the atoms mostly along b, with 42% of its kinetic energy on Sr (20% on Sr2 and 16% on Sr1), 31% on Ru and 27% on O (10% on O1). Under 40 cm⁻¹ the fit can be off by tens of cm⁻¹, and can hide a weak instability. A mode can be low because its atoms are heavy, so these shares needn't show which atom is held most loosely.", "A separate calculation of its harmonic spectrum, by frozen waves, found no imaginary mode at its own wavevectors.", "The remaining notes are on the crystal's structure and ground state.", "Without a U, the gap in r²SCAN of a compound with moments on an open d shell can be several times too narrow.", "The ground state leaves out spin–orbit coupling, which is strong on Ru, and can change or remove the moments, and with them the order and any gap."]}, "run_times": {"this_property": ["Drawing of randomly displaced supercells: 3 s on 4 vCPUs (Intel Xeon).", "r²SCAN single point, 40 runs (spin-polarised): from 47 s (126 atoms, 4 k-points) to 5.9 min (210 atoms, 4 k-points) on 16 vCPUs (Intel Xeon), summing to 97 min.", "PBEsol+U single point, 3 runs (42 atoms, spin-polarised): from 10 s (24 k-points) to 39 s (100 k-points) on 16 vCPUs (Intel Xeon), summing to 68 s.", "PBEsol+U search for the lowest filling of the orbitals (42 atoms, 9 k-points, spin-polarised, light settings): 3.8 min on 4 vCPUs (Intel Xeon).", "PBEsol+U relaxation (42 atoms, 24 k-points, spin-polarised, 6 steps): 32 s on 16 vCPUs (Intel Xeon).", "PBEsol+U single point with band energies, 2 runs (42 atoms, 100 k-points, spin-polarised): 71 s (bands at 10 k-points) and 1.8 min (bands at 63 k-points) on 16 vCPUs (Intel Xeon).", "PBEsol+U DFPT permittivity and Born charges with their ground state (42 atoms, 36 k-points, further k-points of its own for the field's response, spin-polarised): 5.1 min on 16 vCPUs (Intel Xeon).", "phono3py and FourPhonon, phonon Boltzmann transport with three-phonon scattering and randomly sampled four-phonon processes, after a fit of force constants to given forces (21 atoms, 294 three-phonon q-points): 6.8 min on 16 vCPUs (AMD EPYC).", "Together these used 30 vCPU-hours."]}}